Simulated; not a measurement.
{"formula": "Zr3Pd4", "space_group": "R-3", "property": "surface energy and work function", "of": {"face": "(1 0 -1 1)", "terminations": ["Zr, with Pd at 0.20 Å beneath it as cut", "Zr, with Pd at 0.14 Å beneath it as cut"]}, "method": {"name": "r²SCAN on a slab", "program": "dft", "known_error": "In our r²SCAN tests, work functions were 0.2 eV too low on average and up to 0.7 (37 faces of 16 crystals), and five elements' mean surface energies within 21% of measurement; compounds' are untested."}, "notes": ["The surface stress is rough: in our test on one face of a metal, it went from 0.8 to 1.9 N/m with the mesh and the thickness.", "The slab's two sides differ, so its energy and stress are their means, and any pair of numbers is in the order of the terminations.", "The slab is bare and stoichiometric. A learned potential (PET-OMat) chose its cut and starting positions, from which r²SCAN relaxed it, with its middle held. A reconstruction may have been missed, and no other thickness was tried."], "structure": {"cell": {"a": 12.562, "c": 5.549}, "sites": [["Zr", "18f", 0.0426, 0.2164, 0.2236], ["Pd", "3a", 0, 0, 0], ["Pd", "3b", 0, 0, 0.5], ["Pd", "18f", 0.054, 0.2695, 0.7078]], "relaxed_in": "r²SCAN", "starting_structure": "a calculated one from the Materials Project", "slab": {"atoms": 42, "thickness_A": 14.8, "surface_cell": {"a": 7.48, "b": 7.48, "gamma": 114.1}}}, "values": {"mean_surface_energy_J_per_m2": 1.81, "work_function_eV": [3.87, 3.73], "mean_tensile_surface_stress_averaged_over_directions_N_per_m": 1.7, "outer_atoms_move_out_from_slab_middle_A": [{"Zr": -0.23}, {"Zr": -0.26}]}, "ground_state": {"method": "r²SCAN", "program": "dft", "energy_above_hull_meV_per_atom": 19, "magnetic_order": "none"}, "notes_on_the_results": {"notes": ["The cut breaks 29.3 Zr–Pd (2.75 to 3.07 Å), 9.8 Pd–Pd (2.77 to 3.31 Å) and 9.8 Zr–Zr (3.27 to 3.62 Å) bonds per nm², for the two new faces together.", "Another cut of this face gives 1.81 J/m², as the mean of its two sides.", "Another cut of this face gives 1.82 J/m²."]}, "run_times": {"this_property": ["The learned potential PET-OMat, first guess at the structure, which DFT may not use (14 atoms): 8 s on 4 vCPUs (AMD EPYC).", "The learned potential PET-OMat, screening and relaxations of candidate slabs, 3 runs (at most 112 atoms): from 67 s (1 face) to 5.9 min (13 faces) on 16 vCPUs (AMD EPYC), summing to 8.9 min.", "r²SCAN relaxation in a fixed cell, 6 runs (cell with vacuum): from 95 s (28 atoms, 35 k-points, 4 steps) to 6.1 min (84 atoms, 15 k-points, 7 steps) on 16 vCPUs, summing to 25 min.", "r²SCAN single point, 11 runs: from 39 s (14 atoms, 840 k-points) to 4.2 min (84 atoms, 32 k-points, cell with vacuum) on 16 vCPUs, summing to 23 min.", "Together these used 15 vCPU-hours.", "These runs were for 6 cuts of its faces together."]}}